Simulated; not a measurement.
{"material": "amorphous Hf₀.₆Sc₀.₄O₁.₈ on 4H-SiC", "family": "amorphous insulators on GaN and silicon carbide", "design": {"channel": "4H-SiC", "host": "Hf", "guest": "Sc", "share": 0.4, "nitrogen": 0}, "what": "one periodic stack of amorphous Hf₀.₆Sc₀.₄O₁.₈ and 4H-SiC(0001), with two interfaces", "formula": "Hf21Sc14C120H24O75Si120", "method": "Quenched from the melt with the learned potential PET-MAD, and partly relaxed in r²SCAN with the channel's inner planes held. The barriers use this stack's line-up, HSE06 edges for the channel, and dielectric-dependent PBE0 edges for the vibrating glass. The channel is two mirrored halves, whose backs are capped with hydrogen and face each other across a gap.", "check_against_measurements": {"summary": "Barriers for holes were compared with 18 photoemission values from three groups, mostly of simple oxides on GaN. A change of insulator within one group's values was 0.63 eV off, against 1.03 eV for predicting no change, but among the metal oxides alone it was hardly better than predicting no change. Barriers for electrons failed the same check (1.6 eV off, no better than no change), and oxynitrides, the interface's own dipole and the other properties are unchecked.", "properties": {"barrier for holes": {"bar": "missed, with an error in a change of 0.63 eV, where 0.5 was allowed and predicting no change gives 1.03", "least_change_taken_as_resolved": "0.65 eV"}}, "failed": {"barrier for electrons": "an error in a change of 1.63 eV, against a bar of 0.50 and 1.60 for predicting no change"}}, "known_limit": "Against 12 measured cases on GaN and SiC, ten of this method's conduction edges were within about 0.8 eV, as often high as low. MgO's was about 3 eV too low, and that of an oxide of Al and Ti 1.5 eV too high. So a change in the barrier for electrons between insulators was no better than predicting none.", "caveats": ["By our own rule, a cell is partly crystallised if its cations' strongest Bragg peak is over half a perfect crystal's. Glassy ones have 0.15 to 0.4 of it, and some lie between.", "The hybrid's gaps of these glasses can miss those of real films by about 2 eV either way. Silica's is 9.9 eV against a measured 8.9 (Afanas'ev and Stesmans, 2000), and MgO's barriers on GaN are 2.3 eV for holes and 0.1 for electrons, against a measured 1.2 and 2.8 (Supardan and colleagues, 2019)."], "against_photoemission": "This very pair wasn't compared. In the check's HfO₂ on 4H-SiC, the insulator's conduction edge over the channel's valence edge is 0.23 eV above one group's measured value, and the barrier for holes is 0.57 eV above one group's measured value. This design may miss by another amount.", "quench_ps": 13.8, "partly_crystallised": false, "strongest_bragg_peak_of_the_cations": 0.29, "barriers_ev": {"electrons": 0.789, "holes": 2.147}, "r2scan_gap_at_one_k_point_ev": 3.051, "largest_force_left_ev_angstrom": 0.091, "structure_from_learned_potential": {"lattice_angstrom": [[9.228, 5.328, 0.0], [-9.228, 5.328, 0.0], [0.0, 0.0, 43.635]], "sites_fractional": [["Si", 0.0023, 0.4985, 0.6283], ["Si", 0.1699, 0.8361, 0.628], ["Si", 0.9994, 0.9992, 0.6288], ["Si", 0.1635, 0.3286, 0.6295], ["Si", 0.3337, 0.6643, 0.6279], ["Si", 0.3369, 0.1725, 0.6282], ["Si", 0.4991, 0.5012, 0.6288], ["Si", 0.6679, 0.8321, 0.629], ["Si", 0.5002, 0.9993, 0.6277], ["Si", 0.6683, 0.3335, 0.6287], ["Si", 0.8363, 0.6672, 0.6281], ["Si", 0.834, 0.1654, 0.6284], ["C", 0.1682, 0.6679, 0.6139], ["C", 0.335, 0.0029, 0.6141], ["C", 0.1668, 0.1658, 0.6143], ["C", 0.3304, 0.4961, 0.6141], ["C", 0.5011, 0.8326, 0.6141], ["C", 0.5031, 0.3364, 0.6139], ["C", 0.6681, 0.6664, 0.6144], ["C", 0.8332, 0.999, 0.6141], ["C", 0.6674, 0.1662, 0.6141], ["C", 0.835, 0.4997, 0.6141], ["C", 0.0021, 0.8343, 0.614], ["C", 0.0002, 0.3315, 0.614], ["Si", 0.1668, 0.6669, 0.5705], ["Si", 0.3334, 0.0005, 0.5704], ["Si", 0.1666, 0.1667, 0.5707], ["Si", 0.3324, 0.4988, 0.5707], ["Si", 0.5004, 0.8332, 0.5706], ["Si", 0.5006, 0.3341, 0.5706], ["Si", 0.6668, 0.6666, 0.5707], ["Si", 0.8331, 0.9997, 0.5706], ["Si", 0.6669, 0.1666, 0.5705], ["Si", 0.8334, 0.4998, 0.5706], ["Si", 0.0004, 0.8336, 0.5705], ["Si", 0.0002, 0.333, 0.5706], ["C", 0.1667, 0.5, 0.556], ["C", 0.3333, 0.8333, 0.556], ["C", 0.1667, 1.0, 0.556], ["C", 0.3333, 0.3333, 0.556], ["C", 0.5, 0.6667, 0.556], ["C", 0.5, 0.1667, 0.556], ["C", 0.6667, 0.5, 0.556], ["C", 0.8333, 0.8333, 0.556], ["C", 0.6667, 1.0, 0.556], ["C", 0.8333, 0.3333, 0.556], ["C", 0.0, 0.6667, 0.556], ["C", 0.0, 0.1667, 0.556], ["Si", 0.1667, 0.5, 0.5126], ["Si", 0.3333, 0.8333, 0.5126], ["Si", 0.1667, 1.0, 0.5126], ["Si", 0.3333, 0.3333, 0.5126], ["Si", 0.5, 0.6667, 0.5126], ["Si", 0.5, 0.1667, 0.5126], ["Si", 0.6667, 0.5, 0.5126], ["Si", 0.8333, 0.8333, 0.5126], ["Si", 0.6667, 1.0, 0.5126], ["Si", 0.8333, 0.3333, 0.5126], ["Si", 0.0, 0.6667, 0.5126], ["Si", 0.0, 0.1667, 0.5126], ["C", 0.1667, 0.6667, 0.4982], ["C", 0.3333, 0.0, 0.4982], ["C", 0.1667, 0.1667, 0.4982], ["C", 0.3333, 0.5, 0.4982], ["C", 0.5, 0.8333, 0.4982], ["C", 0.5, 0.3333, 0.4982], ["C", 0.6667, 0.6667, 0.4982], ["C", 0.8333, 0.0, 0.4982], ["C", 0.6667, 0.1667, 0.4982], ["C", 0.8333, 0.5, 0.4982], ["C", 0.0, 0.8333, 0.4982], ["C", 0.0, 0.3333, 0.4982], ["Si", 0.1667, 0.6667, 0.4549], ["Si", 0.3333, 0.0, 0.4549], ["Si", 0.1667, 0.1667, 0.4549], ["Si", 0.3333, 0.5, 0.4549], ["Si", 0.5, 0.8333, 0.4549], ["Si", 0.5, 0.3333, 0.4549], ["Si", 0.6667, 0.6667, 0.4549], ["Si", 0.8333, 0.0, 0.4549], ["Si", 0.6667, 0.1667, 0.4549], ["Si", 0.8333, 0.5, 0.4549], ["Si", 0.0, 0.8333, 0.4549], ["Si", 0.0, 0.3333, 0.4549], ["C", 1.0, 0.5, 0.4406], ["C", 0.1667, 0.8333, 0.4406], ["C", 0.0, 0.0, 0.4406], ["C", 0.1667, 0.3333, 0.4406], ["C", 0.3333, 0.6667, 0.4406], ["C", 0.3333, 0.1667, 0.4406], ["C", 0.5, 0.5, 0.4406], ["C", 0.6667, 0.8333, 0.4406], ["C", 0.5, 1.0, 0.4406], ["C", 0.6667, 0.3333, 0.4406], ["C", 0.8333, 0.6667, 0.4406], ["C", 0.8333, 0.1667, 0.4406], ["Si", 1.0, 0.5, 0.3972], ["Si", 0.1667, 0.8333, 0.3972], ["Si", 0.0, 0.0, 0.3972], ["Si", 0.1667, 0.3333, 0.3972], ["Si", 0.3333, 0.6667, 0.3972], ["Si", 0.3333, 0.1667, 0.3972], ["Si", 0.5, 0.5, 0.3972], ["Si", 0.6667, 0.8333, 0.3972], ["Si", 0.5, 1.0, 0.3972], ["Si", 0.6667, 0.3333, 0.3972], ["Si", 0.8333, 0.6667, 0.3972], ["Si", 0.8333, 0.1667, 0.3972], ["C", 0.1667, 0.6667, 0.3828], ["C", 0.3333, 0.0, 0.3828], ["C", 0.1667, 0.1667, 0.3828], ["C", 0.3333, 0.5, 0.3828], ["C", 0.5, 0.8333, 0.3828], ["C", 0.5, 0.3333, 0.3828], ["C", 0.6667, 0.6667, 0.3828], ["C", 0.8333, 0.0, 0.3828], ["C", 0.6667, 0.1667, 0.3828], ["C", 0.8333, 0.5, 0.3828], ["C", 0.0, 0.8333, 0.3828], ["C", 0.0, 0.3333, 0.3828], ["H", 0.1667, 0.6667, 0.3582], ["H", 0.3333, 0.0, 0.3582], ["H", 0.1667, 0.1667, 0.3582], ["H", 0.3333, 0.5, 0.3582], ["H", 0.5, 0.8333, 0.3582], ["H", 0.5, 0.3333, 0.3582], ["H", 0.6667, 0.6667, 0.3582], ["H", 0.8333, 0.0, 0.3582], ["H", 0.6667, 0.1667, 0.3582], ["H", 0.8333, 0.5, 0.3582], ["H", 0.0, 0.8333, 0.3582], ["H", 0.0, 0.3333, 0.3582], ["Si", 0.0005, 0.502, 0.9993], ["Si", 0.1644, 0.832, 0.9985], ["Si", 0.0019, 0.0023, 0.0012], ["Si", 0.1666, 0.3361, 0.0007], ["Si", 0.3362, 0.6706, 0.0001], ["Si", 0.3318, 0.1683, 0.9998], ["Si", 0.5008, 0.5031, 0.9979], ["Si", 0.667, 0.8376, 0.0001], ["Si", 0.4996, 0.0051, 0.0011], ["Si", 0.6679, 0.3396, 0.9985], ["Si", 0.8337, 0.6713, 0.9996], ["Si", 0.832, 0.1691, 0.0009], ["C", 0.1676, 0.6677, 0.0139], ["C", 0.3307, 0.001, 0.014], ["C", 0.1677, 0.1701, 0.0147], ["C", 0.335, 0.5025, 0.0138], ["C", 0.5009, 0.8378, 0.0145], ["C", 0.5, 0.3362, 0.0132], ["C", 0.6654, 0.669, 0.0136], ["C", 0.8338, 0.0021, 0.0146], ["C", 0.6662, 0.1721, 0.0143], ["C", 0.834, 0.5035, 0.0135], ["C", 0.0003, 0.8347, 0.0145], ["C", 0.0002, 0.3357, 0.0147], ["Si", 0.1667, 0.6668, 0.0573], ["Si", 0.3325, 0.9999, 0.0575], ["Si", 0.167, 0.1673, 0.0579], ["Si", 0.3339, 0.5004, 0.0574], ["Si", 0.5001, 0.834, 0.0578], ["Si", 0.5002, 0.3341, 0.0571], ["Si", 0.6662, 0.6668, 0.0573], ["Si", 0.8333, 0.0001, 0.0578], ["Si", 0.6666, 0.1681, 0.0577], ["Si", 0.8334, 0.5005, 0.0572], ["Si", 0.0, 0.8331, 0.0576], ["Si", 0.0002, 0.334, 0.0578], ["C", 0.1667, 0.5, 0.072], ["C", 0.3333, 0.8333, 0.072], ["C", 0.1667, 1.0, 0.072], ["C", 0.3333, 0.3333, 0.072], ["C", 0.5, 0.6667, 0.072], ["C", 0.5, 0.1667, 0.072], ["C", 0.6667, 0.5, 0.072], ["C", 0.8333, 0.8333, 0.072], ["C", 0.6667, 1.0, 0.072], ["C", 0.8333, 0.3333, 0.072], ["C", 0.0, 0.6667, 0.072], ["C", 0.0, 0.1667, 0.072], ["Si", 0.1667, 0.5, 0.1154], ["Si", 0.3333, 0.8333, 0.1154], ["Si", 0.1667, 1.0, 0.1154], ["Si", 0.3333, 0.3333, 0.1154], ["Si", 0.5, 0.6667, 0.1154], ["Si", 0.5, 0.1667, 0.1154], ["Si", 0.6667, 0.5, 0.1154], ["Si", 0.8333, 0.8333, 0.1154], ["Si", 0.6667, 1.0, 0.1154], ["Si", 0.8333, 0.3333, 0.1154], ["Si", 0.0, 0.6667, 0.1154], ["Si", 0.0, 0.1667, 0.1154], ["C", 0.1667, 0.6667, 0.1299], ["C", 0.3333, 0.0, 0.1299], ["C", 0.1667, 0.1667, 0.1299], ["C", 0.3333, 0.5, 0.1299], ["C", 0.5, 0.8333, 0.1299], ["C", 0.5, 0.3333, 0.1299], ["C", 0.6667, 0.6667, 0.1299], ["C", 0.8333, 0.0, 0.1299], ["C", 0.6667, 0.1667, 0.1299], ["C", 0.8333, 0.5, 0.1299], ["C", 0.0, 0.8333, 0.1299], ["C", 0.0, 0.3333, 0.1299], ["Si", 0.1667, 0.6667, 0.1731], ["Si", 0.3333, 0.0, 0.1731], ["Si", 0.1667, 0.1667, 0.1731], ["Si", 0.3333, 0.5, 0.1731], ["Si", 0.5, 0.8333, 0.1731], ["Si", 0.5, 0.3333, 0.1731], ["Si", 0.6667, 0.6667, 0.1731], ["Si", 0.8333, 0.0, 0.1731], ["Si", 0.6667, 0.1667, 0.1731], ["Si", 0.8333, 0.5, 0.1731], ["Si", 0.0, 0.8333, 0.1731], ["Si", 0.0, 0.3333, 0.1731], ["C", 1.0, 0.5, 0.1874], ["C", 0.1667, 0.8333, 0.1874], ["C", 0.0, 0.0, 0.1874], ["C", 0.1667, 0.3333, 0.1874], ["C", 0.3333, 0.6667, 0.1874], ["C", 0.3333, 0.1667, 0.1874], ["C", 0.5, 0.5, 0.1874], ["C", 0.6667, 0.8333, 0.1874], ["C", 0.5, 1.0, 0.1874], ["C", 0.6667, 0.3333, 0.1874], ["C", 0.8333, 0.6667, 0.1874], ["C", 0.8333, 0.1667, 0.1874], ["Si", 1.0, 0.5, 0.2308], ["Si", 0.1667, 0.8333, 0.2308], ["Si", 0.0, 0.0, 0.2308], ["Si", 0.1667, 0.3333, 0.2308], ["Si", 0.3333, 0.6667, 0.2308], ["Si", 0.3333, 0.1667, 0.2308], ["Si", 0.5, 0.5, 0.2308], ["Si", 0.6667, 0.8333, 0.2308], ["Si", 0.5, 1.0, 0.2308], ["Si", 0.6667, 0.3333, 0.2308], ["Si", 0.8333, 0.6667, 0.2308], ["Si", 0.8333, 0.1667, 0.2308], ["C", 0.1667, 0.6667, 0.2453], ["C", 0.3333, 0.0, 0.2453], ["C", 0.1667, 0.1667, 0.2453], ["C", 0.3333, 0.5, 0.2453], ["C", 0.5, 0.8333, 0.2453], ["C", 0.5, 0.3333, 0.2453], ["C", 0.6667, 0.6667, 0.2453], ["C", 0.8333, 0.0, 0.2453], ["C", 0.6667, 0.1667, 0.2453], ["C", 0.8333, 0.5, 0.2453], ["C", 0.0, 0.8333, 0.2453], ["C", 0.0, 0.3333, 0.2453], ["H", 0.1667, 0.6667, 0.2698], ["H", 0.3333, 0.0, 0.2698], ["H", 0.1667, 0.1667, 0.2698], ["H", 0.3333, 0.5, 0.2698], ["H", 0.5, 0.8333, 0.2698], ["H", 0.5, 0.3333, 0.2698], ["H", 0.6667, 0.6667, 0.2698], ["H", 0.8333, 0.0, 0.2698], ["H", 0.6667, 0.1667, 0.2698], ["H", 0.8333, 0.5, 0.2698], ["H", 0.0, 0.8333, 0.2698], ["H", 0.0, 0.3333, 0.2698], ["O", 0.6619, 0.3501, 0.9602], ["O", 0.4999, 0.5048, 0.9596], ["O", 0.0516, 0.9592, 0.8395], ["Hf", 0.0099, 0.1401, 0.6996], ["Sc", 0.7537, 0.7407, 0.7012], ["Sc", 0.4957, 0.8138, 0.6944], ["O", 0.5219, 0.1992, 0.7164], ["O", 0.6896, 0.5408, 0.7185], ["Hf", 0.0088, 0.1179, 0.8182], ["Hf", 0.6075, 0.5884, 0.8105], ["Sc", 0.2758, 0.4868, 0.6986], ["O", 0.5328, 0.9043, 0.8586], ["O", 0.7446, 0.7368, 0.8439], ["O", 0.8664, 0.0871, 0.8504], ["O", 0.6929, 0.2162, 0.7729], ["O", 0.5104, 0.8942, 0.7717], ["O", 0.1235, 0.7829, 0.8853], ["O", 0.0091, 0.5025, 0.6656], ["O", 0.2666, 0.6285, 0.7953], ["Hf", 0.0833, 0.9251, 0.746], ["Hf", 0.9123, 0.4535, 0.8657], ["O", 0.0136, 0.9303, 0.9061], ["O", 0.6682, 0.3271, 0.6664], ["Hf", 0.0987, 0.6516, 0.8078], ["Hf", 0.3294, 0.5034, 0.9317], ["Hf", 0.7154, 0.2049, 0.6982], ["O", 0.4942, 0.9957, 0.6659], ["O", 0.3541, 0.6765, 0.9623], ["O", 0.3909, 0.1097, 0.8482], ["O", 0.8307, 0.1747, 0.9639], ["O", 0.561, 0.3596, 0.9039], ["O", 0.1477, 0.4993, 0.9144], ["Hf", 0.6013, 0.7591, 0.871], ["Sc", 0.8459, 0.9145, 0.9304], ["Hf", 0.5215, 0.8763, 0.9326], ["O", 0.1488, 0.314, 0.6678], ["O", 0.847, 0.3773, 0.7242], ["O", 0.9756, 0.7133, 0.7294], ["Sc", 0.3452, 0.0294, 0.6905], ["Hf", 0.3384, 0.9235, 0.8761], ["O", 0.1555, 0.8183, 0.9616], ["O", 0.6678, 0.8497, 0.9623], ["O", 0.9947, 0.1491, 0.9183], ["O", 0.853, 0.6768, 0.6659], ["O", 0.3282, 0.6629, 0.7235], ["Sc", 0.5203, 0.3798, 0.6975], ["O", 0.9324, 0.6219, 0.8402], ["O", 0.4809, 0.674, 0.9091], ["O", 0.5434, 0.3983, 0.8386], ["Sc", 0.2423, 0.2925, 0.7565], ["O", 0.9999, 0.4954, 0.9617], ["O", 0.4516, 0.5938, 0.8451], ["O", 0.8482, 0.2865, 0.8978], ["O", 0.7478, 0.7141, 0.9021], ["Sc", 0.6125, 0.29, 0.8092], ["O", 0.1068, 0.8244, 0.7852], ["Hf", 0.923, 0.2888, 0.7618], ["O", 0.6448, 0.7481, 0.7828], ["O", 0.331, 0.8071, 0.9134], ["O", 0.9635, 0.4896, 0.779], ["O", 0.0105, 0.0052, 0.9639], ["Sc", 0.1202, 0.6819, 0.9272], ["O", 0.2917, 0.3258, 0.9071], ["O", 0.7427, 0.2819, 0.8444], ["Hf", 0.235, 0.0023, 0.8137], ["O", 0.665, 0.825, 0.6668], ["O", 0.3481, 0.1851, 0.6659], ["O", 0.0992, 0.3155, 0.7929], ["Sc", 0.4969, 0.1802, 0.9329], ["Sc", 0.4335, 0.6796, 0.763], ["O", 0.3974, 0.4753, 0.7879], ["O", 0.6926, 0.4846, 0.7876], ["O", 0.8965, 0.9188, 0.7282], ["O", 0.0918, 0.4936, 0.843], ["Hf", 0.4929, 0.0561, 0.7552], ["O", 0.8647, 0.0878, 0.7844], ["O", 0.2216, 0.2684, 0.8417], ["O", 0.1657, 0.1218, 0.7228], ["O", 0.3264, 0.1641, 0.9618], ["O", 0.3819, 0.4115, 0.724], ["O", 0.5871, 0.0046, 0.7188], ["O", 0.3129, 0.0911, 0.9024], ["O", 0.8472, 0.1368, 0.7254], ["Hf", 0.7126, 0.1032, 0.8714], ["O", 0.4922, 0.5029, 0.6662], ["O", 0.1684, 0.3399, 0.9624], ["O", 0.8242, 0.6728, 0.9621], ["O", 0.6033, 0.7609, 0.7248], ["Hf", 0.1624, 0.1181, 0.9279], ["O", 0.9914, 0.002, 0.6662], ["Sc", 0.721, 0.9356, 0.7538], ["Hf", 0.3937, 0.281, 0.87], ["Hf", 0.976, 0.3128, 0.9338], ["O", 0.5466, 0.0633, 0.9043], ["O", 0.1327, 0.0795, 0.7829], ["Hf", 0.7112, 0.534, 0.9279], ["O", 0.7034, 0.9423, 0.9038], ["O", 0.8364, 0.1667, 0.6664], ["O", 0.8863, 0.5611, 0.9036], ["O", 0.3388, 0.6591, 0.6652], ["O", 0.2522, 0.839, 0.833], ["O", 0.1064, 0.3369, 0.7312], ["O", 0.417, 0.138, 0.7883], ["Hf", 0.2583, 0.4677, 0.8226], ["Hf", 0.9408, 0.7858, 0.8704], ["O", 0.2815, 0.9509, 0.7333], ["Sc", 0.8172, 0.5193, 0.7494], ["Sc", 0.0138, 0.662, 0.6878], ["O", 0.5028, 0.0133, 0.9632], ["O", 0.1755, 0.8424, 0.6667]]}, "structure_after_r2scan": {"lattice_angstrom": [[9.228, 5.328, 0.0], [-9.228, 5.328, 0.0], [0.0, 0.0, 43.635]], "sites_fractional": [["Si", 0.0015, 0.4971, 0.628], ["Si", 0.1683, 0.8338, 0.6277], ["Si", 0.9986, 0.9977, 0.6284], ["Si", 0.1623, 0.3266, 0.6293], ["Si", 0.3324, 0.662, 0.6279], ["Si", 0.3358, 0.1706, 0.6278], ["Si", 0.4992, 0.4995, 0.6287], ["Si", 0.6672, 0.8307, 0.6288], ["Si", 0.499, 0.9973, 0.6277], ["Si", 0.6676, 0.3315, 0.6286], ["Si", 0.8355, 0.6657, 0.6278], ["Si", 0.833, 0.164, 0.6281], ["C", 0.1676, 0.6663, 0.6138], ["C", 0.3339, 0.001, 0.6139], ["C", 0.1662, 0.1644, 0.6141], ["C", 0.3301, 0.4946, 0.6142], ["C", 0.5, 0.8309, 0.6141], ["C", 0.5026, 0.3348, 0.6138], ["C", 0.6677, 0.6653, 0.6142], ["C", 0.8324, 0.9978, 0.6139], ["C", 0.6664, 0.1644, 0.6141], ["C", 0.8341, 0.498, 0.614], ["C", 0.0012, 0.8329, 0.6137], ["C", 0.9994, 0.3303, 0.6139], ["Si", 0.1668, 0.6666, 0.5705], ["Si", 0.3332, 0.0001, 0.5704], ["Si", 0.1665, 0.1664, 0.5707], ["Si", 0.3322, 0.4984, 0.5707], ["Si", 0.5002, 0.8329, 0.5706], ["Si", 0.5007, 0.3339, 0.5706], ["Si", 0.6668, 0.6663, 0.5707], ["Si", 0.8329, 0.9994, 0.5706], ["Si", 0.6666, 0.1662, 0.5706], ["Si", 0.8332, 0.4995, 0.5706], ["Si", 0.0002, 0.8334, 0.5705], ["Si", 0.0, 0.3327, 0.5706], ["C", 0.1667, 0.5, 0.556], ["C", 0.3333, 0.8333, 0.556], ["C", 0.1667, 1.0, 0.556], ["C", 0.3333, 0.3333, 0.556], ["C", 0.5, 0.6667, 0.556], ["C", 0.5, 0.1667, 0.556], ["C", 0.6667, 0.5, 0.556], ["C", 0.8333, 0.8333, 0.556], ["C", 0.6667, 1.0, 0.556], ["C", 0.8333, 0.3333, 0.556], ["C", 0.0, 0.6667, 0.556], ["C", 0.0, 0.1667, 0.556], ["Si", 0.1667, 0.5, 0.5126], ["Si", 0.3333, 0.8333, 0.5126], ["Si", 0.1667, 1.0, 0.5126], ["Si", 0.3333, 0.3333, 0.5126], ["Si", 0.5, 0.6667, 0.5126], ["Si", 0.5, 0.1667, 0.5126], ["Si", 0.6667, 0.5, 0.5126], ["Si", 0.8333, 0.8333, 0.5126], ["Si", 0.6667, 1.0, 0.5126], ["Si", 0.8333, 0.3333, 0.5126], ["Si", 0.0, 0.6667, 0.5126], ["Si", 0.0, 0.1667, 0.5126], ["C", 0.1667, 0.6667, 0.4982], ["C", 0.3333, 0.0, 0.4982], ["C", 0.1667, 0.1667, 0.4982], ["C", 0.3333, 0.5, 0.4982], ["C", 0.5, 0.8333, 0.4982], ["C", 0.5, 0.3333, 0.4982], ["C", 0.6667, 0.6667, 0.4982], ["C", 0.8333, 0.0, 0.4982], ["C", 0.6667, 0.1667, 0.4982], ["C", 0.8333, 0.5, 0.4982], ["C", 0.0, 0.8333, 0.4982], ["C", 0.0, 0.3333, 0.4982], ["Si", 0.1667, 0.6667, 0.4549], ["Si", 0.3333, 0.0, 0.4549], ["Si", 0.1667, 0.1667, 0.4549], ["Si", 0.3333, 0.5, 0.4549], ["Si", 0.5, 0.8333, 0.4549], ["Si", 0.5, 0.3333, 0.4549], ["Si", 0.6667, 0.6667, 0.4549], ["Si", 0.8333, 0.0, 0.4549], ["Si", 0.6667, 0.1667, 0.4549], ["Si", 0.8333, 0.5, 0.4549], ["Si", 0.0, 0.8333, 0.4549], ["Si", 0.0, 0.3333, 0.4549], ["C", 1.0, 0.5, 0.4406], ["C", 0.1667, 0.8333, 0.4406], ["C", 0.0, 0.0, 0.4406], ["C", 0.1667, 0.3333, 0.4406], ["C", 0.3333, 0.6667, 0.4406], ["C", 0.3333, 0.1667, 0.4406], ["C", 0.5, 0.5, 0.4406], ["C", 0.6667, 0.8333, 0.4406], ["C", 0.5, 1.0, 0.4406], ["C", 0.6667, 0.3333, 0.4406], ["C", 0.8333, 0.6667, 0.4406], ["C", 0.8333, 0.1667, 0.4406], ["Si", 1.0, 0.5, 0.3972], ["Si", 0.1667, 0.8333, 0.3972], ["Si", 0.0, 0.0, 0.3972], ["Si", 0.1667, 0.3333, 0.3972], ["Si", 0.3333, 0.6667, 0.3972], ["Si", 0.3333, 0.1667, 0.3972], ["Si", 0.5, 0.5, 0.3972], ["Si", 0.6667, 0.8333, 0.3972], ["Si", 0.5, 1.0, 0.3972], ["Si", 0.6667, 0.3333, 0.3972], ["Si", 0.8333, 0.6667, 0.3972], ["Si", 0.8333, 0.1667, 0.3972], ["C", 0.1667, 0.6667, 0.3828], ["C", 0.3333, 0.0, 0.3828], ["C", 0.1667, 0.1667, 0.3828], ["C", 0.3333, 0.5, 0.3828], ["C", 0.5, 0.8333, 0.3828], ["C", 0.5, 0.3333, 0.3828], ["C", 0.6667, 0.6667, 0.3828], ["C", 0.8333, 0.0, 0.3828], ["C", 0.6667, 0.1667, 0.3828], ["C", 0.8333, 0.5, 0.3828], ["C", 0.0, 0.8333, 0.3828], ["C", 0.0, 0.3333, 0.3828], ["H", 0.1667, 0.6667, 0.3582], ["H", 0.3333, 0.0, 0.3582], ["H", 0.1667, 0.1667, 0.3582], ["H", 0.3333, 0.5, 0.3582], ["H", 0.5, 0.8333, 0.3582], ["H", 0.5, 0.3333, 0.3582], ["H", 0.6667, 0.6667, 0.3582], ["H", 0.8333, 0.0, 0.3582], ["H", 0.6667, 0.1667, 0.3582], ["H", 0.8333, 0.5, 0.3582], ["H", 0.0, 0.8333, 0.3582], ["H", 0.0, 0.3333, 0.3582], ["Si", 0.9993, 0.4998, 0.9992], ["Si", 0.1637, 0.8301, 0.9984], ["Si", 0.0006, 0.9998, 0.0011], ["Si", 0.1653, 0.3335, 0.0006], ["Si", 0.335, 0.6683, 0.9999], ["Si", 0.3308, 0.1659, 0.9998], ["Si", 0.4998, 0.5007, 0.998], ["Si", 0.6662, 0.8354, 0.0001], ["Si", 0.4985, 0.0026, 0.001], ["Si", 0.6666, 0.3368, 0.9987], ["Si", 0.8325, 0.669, 0.9995], ["Si", 0.8307, 0.1667, 0.0008], ["C", 0.1669, 0.6659, 0.0137], ["C", 0.3302, 0.9992, 0.0139], ["C", 0.1666, 0.1678, 0.0145], ["C", 0.3339, 0.5004, 0.0136], ["C", 0.5, 0.8357, 0.0144], ["C", 0.499, 0.3342, 0.0132], ["C", 0.6648, 0.6672, 0.0135], ["C", 0.833, 0.0004, 0.0145], ["C", 0.6653, 0.1698, 0.0142], ["C", 0.8331, 0.5017, 0.0134], ["C", 0.9994, 0.8327, 0.0143], ["C", 0.9991, 0.3337, 0.0145], ["Si", 0.1666, 0.6663, 0.0572], ["Si", 0.3322, 0.9994, 0.0574], ["Si", 0.1668, 0.1668, 0.0578], ["Si", 0.3336, 0.5, 0.0574], ["Si", 0.4999, 0.8336, 0.0577], ["Si", 0.4999, 0.3335, 0.0571], ["Si", 0.666, 0.6664, 0.0572], ["Si", 0.8332, 0.9997, 0.0577], ["Si", 0.6663, 0.1677, 0.0576], ["Si", 0.8332, 0.5001, 0.0572], ["Si", 0.9998, 0.8327, 0.0575], ["Si", 1.0, 0.3335, 0.0577], ["C", 0.1667, 0.5, 0.072], ["C", 0.3333, 0.8333, 0.072], ["C", 0.1667, 1.0, 0.072], ["C", 0.3333, 0.3333, 0.072], ["C", 0.5, 0.6667, 0.072], ["C", 0.5, 0.1667, 0.072], ["C", 0.6667, 0.5, 0.072], ["C", 0.8333, 0.8333, 0.072], ["C", 0.6667, 1.0, 0.072], ["C", 0.8333, 0.3333, 0.072], ["C", 0.0, 0.6667, 0.072], ["C", 0.0, 0.1667, 0.072], ["Si", 0.1667, 0.5, 0.1154], ["Si", 0.3333, 0.8333, 0.1154], ["Si", 0.1667, 1.0, 0.1154], ["Si", 0.3333, 0.3333, 0.1154], ["Si", 0.5, 0.6667, 0.1154], ["Si", 0.5, 0.1667, 0.1154], ["Si", 0.6667, 0.5, 0.1154], ["Si", 0.8333, 0.8333, 0.1154], ["Si", 0.6667, 1.0, 0.1154], ["Si", 0.8333, 0.3333, 0.1154], ["Si", 0.0, 0.6667, 0.1154], ["Si", 0.0, 0.1667, 0.1154], ["C", 0.1667, 0.6667, 0.1299], ["C", 0.3333, 0.0, 0.1299], ["C", 0.1667, 0.1667, 0.1299], ["C", 0.3333, 0.5, 0.1299], ["C", 0.5, 0.8333, 0.1299], ["C", 0.5, 0.3333, 0.1299], ["C", 0.6667, 0.6667, 0.1299], ["C", 0.8333, 0.0, 0.1299], ["C", 0.6667, 0.1667, 0.1299], ["C", 0.8333, 0.5, 0.1299], ["C", 0.0, 0.8333, 0.1299], ["C", 0.0, 0.3333, 0.1299], ["Si", 0.1667, 0.6667, 0.1731], ["Si", 0.3333, 0.0, 0.1731], ["Si", 0.1667, 0.1667, 0.1731], ["Si", 0.3333, 0.5, 0.1731], ["Si", 0.5, 0.8333, 0.1731], ["Si", 0.5, 0.3333, 0.1731], ["Si", 0.6667, 0.6667, 0.1731], ["Si", 0.8333, 0.0, 0.1731], ["Si", 0.6667, 0.1667, 0.1731], ["Si", 0.8333, 0.5, 0.1731], ["Si", 0.0, 0.8333, 0.1731], ["Si", 0.0, 0.3333, 0.1731], ["C", 1.0, 0.5, 0.1874], ["C", 0.1667, 0.8333, 0.1874], ["C", 0.0, 0.0, 0.1874], ["C", 0.1667, 0.3333, 0.1874], ["C", 0.3333, 0.6667, 0.1874], ["C", 0.3333, 0.1667, 0.1874], ["C", 0.5, 0.5, 0.1874], ["C", 0.6667, 0.8333, 0.1874], ["C", 0.5, 1.0, 0.1874], ["C", 0.6667, 0.3333, 0.1874], ["C", 0.8333, 0.6667, 0.1874], ["C", 0.8333, 0.1667, 0.1874], ["Si", 1.0, 0.5, 0.2308], ["Si", 0.1667, 0.8333, 0.2308], ["Si", 0.0, 0.0, 0.2308], ["Si", 0.1667, 0.3333, 0.2308], ["Si", 0.3333, 0.6667, 0.2308], ["Si", 0.3333, 0.1667, 0.2308], ["Si", 0.5, 0.5, 0.2308], ["Si", 0.6667, 0.8333, 0.2308], ["Si", 0.5, 1.0, 0.2308], ["Si", 0.6667, 0.3333, 0.2308], ["Si", 0.8333, 0.6667, 0.2308], ["Si", 0.8333, 0.1667, 0.2308], ["C", 0.1667, 0.6667, 0.2453], ["C", 0.3333, 0.0, 0.2453], ["C", 0.1667, 0.1667, 0.2453], ["C", 0.3333, 0.5, 0.2453], ["C", 0.5, 0.8333, 0.2453], ["C", 0.5, 0.3333, 0.2453], ["C", 0.6667, 0.6667, 0.2453], ["C", 0.8333, 0.0, 0.2453], ["C", 0.6667, 0.1667, 0.2453], ["C", 0.8333, 0.5, 0.2453], ["C", 0.0, 0.8333, 0.2453], ["C", 0.0, 0.3333, 0.2453], ["H", 0.1667, 0.6667, 0.2698], ["H", 0.3333, 0.0, 0.2698], ["H", 0.1667, 0.1667, 0.2698], ["H", 0.3333, 0.5, 0.2698], ["H", 0.5, 0.8333, 0.2698], ["H", 0.5, 0.3333, 0.2698], ["H", 0.6667, 0.6667, 0.2698], ["H", 0.8333, 0.0, 0.2698], ["H", 0.6667, 0.1667, 0.2698], ["H", 0.8333, 0.5, 0.2698], ["H", 0.0, 0.8333, 0.2698], ["H", 0.0, 0.3333, 0.2698], ["O", 0.6598, 0.345, 0.9602], ["O", 0.4982, 0.501, 0.9596], ["O", 0.0454, 0.9477, 0.8391], ["Hf", 0.0061, 0.1335, 0.6993], ["Sc", 0.7474, 0.7324, 0.7006], ["Sc", 0.4917, 0.8076, 0.6941], ["O", 0.5169, 0.1907, 0.7163], ["O", 0.6865, 0.533, 0.7182], ["Hf", 0.0053, 0.1084, 0.8184], ["Hf", 0.6019, 0.5772, 0.8106], ["Sc", 0.2695, 0.4797, 0.6987], ["O", 0.5294, 0.8973, 0.8583], ["O", 0.7398, 0.727, 0.8437], ["O", 0.8585, 0.0739, 0.8497], ["O", 0.6889, 0.2051, 0.7725], ["O", 0.5075, 0.8847, 0.7711], ["O", 0.1202, 0.7761, 0.8855], ["O", 0.0084, 0.5011, 0.6653], ["O", 0.262, 0.6184, 0.7953], ["Hf", 0.0797, 0.9168, 0.7461], ["Hf", 0.9091, 0.4455, 0.8659], ["O", 0.01, 0.9252, 0.9056], ["O", 0.666, 0.3225, 0.6663], ["Hf", 0.0945, 0.6421, 0.808], ["Hf", 0.3272, 0.4984, 0.9319], ["Hf", 0.7113, 0.1978, 0.698], ["O", 0.4916, 0.9932, 0.6658], ["O", 0.3521, 0.6727, 0.9621], ["O", 0.3844, 0.0996, 0.8484], ["O", 0.8288, 0.171, 0.9637], ["O", 0.5581, 0.3533, 0.9038], ["O", 0.1458, 0.4939, 0.9142], ["Hf", 0.5972, 0.752, 0.8707], ["Sc", 0.8428, 0.9075, 0.9305], ["Hf", 0.5186, 0.8703, 0.9328], ["O", 0.1466, 0.3096, 0.6675], ["O", 0.8437, 0.3702, 0.724], ["O", 0.9714, 0.7063, 0.7294], ["Sc", 0.3398, 0.0249, 0.6902], ["Hf", 0.3349, 0.9148, 0.8761], ["O", 0.1553, 0.8173, 0.9614], ["O", 0.6659, 0.8457, 0.9622], ["O", 0.9928, 0.1441, 0.9182], ["O", 0.8517, 0.6734, 0.6656], ["O", 0.3235, 0.6553, 0.7235], ["Sc", 0.5168, 0.3728, 0.697], ["O", 0.9291, 0.6135, 0.8404], ["O", 0.4772, 0.6667, 0.9086], ["O", 0.5376, 0.3864, 0.8383], ["Sc", 0.2386, 0.2841, 0.7565], ["O", 0.9986, 0.4923, 0.9616], ["O", 0.4473, 0.5851, 0.845], ["O", 0.8458, 0.2785, 0.8978], ["O", 0.744, 0.707, 0.9021], ["Sc", 0.6092, 0.2798, 0.8091], ["O", 0.1036, 0.8144, 0.785], ["Hf", 0.9191, 0.2802, 0.7617], ["O", 0.6401, 0.7358, 0.7822], ["O", 0.328, 0.799, 0.9134], ["O", 0.9585, 0.4801, 0.779], ["O", 0.0077, 0.0006, 0.9637], ["Sc", 0.1186, 0.6765, 0.9277], ["O", 0.2889, 0.3204, 0.907], ["O", 0.7409, 0.2746, 0.8443], ["Hf", 0.2303, 0.9917, 0.8139], ["O", 0.6626, 0.8224, 0.6666], ["O", 0.3468, 0.1818, 0.6655], ["O", 0.095, 0.3065, 0.7929], ["Sc", 0.4941, 0.1742, 0.9332], ["Sc", 0.4294, 0.6703, 0.763], ["O", 0.3923, 0.4645, 0.788], ["O", 0.6872, 0.4737, 0.7874], ["O", 0.892, 0.9101, 0.7276], ["O", 0.0867, 0.4826, 0.8429], ["Hf", 0.488, 0.046, 0.7549], ["O", 0.8634, 0.0778, 0.784], ["O", 0.2175, 0.2583, 0.8414], ["O", 0.1614, 0.1131, 0.7224], ["O", 0.3252, 0.1614, 0.9617], ["O", 0.3758, 0.4025, 0.7234], ["O", 0.5838, 0.9966, 0.7187], ["O", 0.3099, 0.0843, 0.9027], ["O", 0.8426, 0.129, 0.7251], ["Hf", 0.7097, 0.0961, 0.8714], ["O", 0.4954, 0.5011, 0.6661], ["O", 0.1663, 0.3356, 0.9623], ["O", 0.8229, 0.6691, 0.9618], ["O", 0.5973, 0.7514, 0.7243], ["Hf", 0.1595, 0.1124, 0.9281], ["O", 0.9909, 0.9987, 0.6657], ["Sc", 0.7172, 0.9259, 0.7537], ["Hf", 0.3894, 0.2721, 0.8702], ["Hf", 0.9742, 0.3077, 0.9339], ["O", 0.5426, 0.0562, 0.9042], ["O", 0.1304, 0.071, 0.7827], ["Hf", 0.7083, 0.5279, 0.9283], ["O", 0.7003, 0.9354, 0.9037], ["O", 0.8335, 0.1632, 0.6662], ["O", 0.882, 0.554, 0.9034], ["O", 0.3354, 0.6544, 0.6652], ["O", 0.2487, 0.829, 0.8331], ["O", 0.1025, 0.3288, 0.731], ["O", 0.413, 0.126, 0.7884], ["Hf", 0.2533, 0.4584, 0.8227], ["Hf", 0.936, 0.7769, 0.8707], ["O", 0.2764, 0.9422, 0.7328], ["Sc", 0.813, 0.511, 0.7493], ["Sc", 0.0113, 0.6582, 0.6878], ["O", 0.5004, 0.0084, 0.963], ["O", 0.1721, 0.8381, 0.6664]]}, "definitions": "The barrier for holes is the channel's valence edge less the insulator's, and that for electrons is the insulator's conduction edge less the channel's. By our own rule, the glass's valence edge passes over one filled level for every 20 anions, which in oxides usually puts it 0.2 to 0.7 eV under the highest, and with nitrogen can put it further. Its conduction edge passes over up to as many empty levels that are spread over fewer than ten atoms.", "run_times": ["r²SCAN and HSE06 on the channel's crystal (8 atoms): 8 s on 16 vCPUs (Intel Xeon).", "melt, quench and vibrations of the glass with PET-MAD, 6 runs (98 atoms): 1,134 to 1,281 s each on 4 vCPUs (Intel Xeon).", "r²SCAN relaxation of the glass in the DFT code, 6 runs (98 atoms): 154 to 332 s each on 16 vCPUs (AMD EPYC, Intel Xeon).", "levels of the glass in the DFT code, once with HSE06 and twice with dielectric-dependent PBE0, 6 runs (98 atoms): 350 to 711 s each on 16 vCPUs (AMD EPYC, Intel Xeon).", "melt and quench of the insulator on the channel with PET-MAD, 10 runs (278 atoms): 705 to 1,762 s each on 16 vCPUs (AMD EPYC, Intel Xeon).", "r²SCAN relaxation of the stack in the DFT code, 10 runs (374 atoms): 239 to 683 s each on 16 vCPUs (Intel Xeon)."]}